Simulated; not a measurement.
{"formula": "Mn2FeS4", "space_group": "Imma", "property": "electric field gradients and quadrupole couplings", "method": {"name": "r²SCAN", "program": "dft", "known_error": "In our tests on 74 crystals, none a known magnet or with a U, 83 quadrupole couplings lay typically 10% from the measured ones, but small ones can be far off, and in four salts with nearly degenerate d orbitals Fe's Mössbauer splittings were mostly 1.6 to 3 times too large."}, "notes": ["The gradients are for atoms at rest. Vzz is the tensor's principal value of largest size. A coupling is the size of eQVzz/h, for the isotope's tabulated quadrupole moment Q (Stone, IAEA, INDC(NDS)-0833, 2021). A site's number counts its element's sites in the structure's order.", "The gradients are those of the magnetic state, whose order, uneven filling of the orbitals or slight distortion can give a site a gradient or an asymmetry that the structure's symmetry forbids. Where it makes a site's atoms differ, the largest is given. An NQR line leaves out the hyperfine field of that order, which would split it.", "The remaining notes are on the crystal's structure and ground state.", "Without a U, r²SCAN can turn an insulating sulfide or selenide with moments into a metal, as r²SCAN did GaV₄S₈ in our tests, though most such metals had no gap in HSE06 either.", "r²SCAN can give a metal moments that are too large, or that the real one lacks, and can choose the wrong order."], "caution": "Some of these results are doubtful; see the notes after them.", "values": {"sites": {"Mn1": {"Vzz_1e21_V_per_m2": 0.89, "asymmetry": 0.36, "Vzz_axis": "along c (towards a neighbouring S)", "isotope": "55Mn", "quadrupole_coupling_size_MHz": 7.11, "highest_NQR_line_MHz": 2.08}, "Mn2": {"Vzz_1e21_V_per_m2": -0.29, "asymmetry": 0.63, "Vzz_axis": "along a", "isotope": "55Mn", "quadrupole_coupling_size_MHz": 2.32, "highest_NQR_line_MHz": 0.651}, "Fe": {"Vzz_1e21_V_per_m2": -2.65, "asymmetry": 0.33}, "S1": {"Vzz_1e21_V_per_m2": -3.27, "asymmetry": 0.02, "isotope": "33S", "quadrupole_coupling_size_MHz": 5.49, "highest_NQR_line_MHz": 2.74}, "S2": {"Vzz_1e21_V_per_m2": 3.24, "asymmetry": 0.51, "isotope": "33S", "quadrupole_coupling_size_MHz": 5.44, "highest_NQR_line_MHz": 2.83}}}, "structure": {"cell": {"a": 7.268, "b": 7.142, "c": 10.011}, "sites": [["Mn", "4c", 0.25, 0.25, 0.25], ["Mn", "4e", 0, 0.25, 0.6182], ["Fe", "4a", 0, 0, 0], ["S", "8h", 0, 0.015, 0.2414], ["S", "8i", 0.2318, 0.25, 0.0093]], "relaxed_in": "r²SCAN", "starting_structure": "a calculated one from the Alexandria database"}, "ground_state": {"method": "r²SCAN", "program": "dft", "energy_above_hull_meV_per_atom": 63, "magnetic_order": "ferrimagnetic"}, "notes_on_the_results": {"notes": ["By Löwdin's projections, Mn1's d orbitals hold 5.30 electrons, and dxy + dx²−y² − (dxz + dyz)/2 − dz² is +0.06, with z along the axis of Vzz; Mn2's d orbitals hold 5.37 electrons, and dxy + dx²−y² − (dxz + dyz)/2 − dz² is +0.02, with z along the axis of Vzz. These counts move charge from anions to cations, so they compare only between sites with like neighbours, and to about 0.03 electron. A positive imbalance makes Vzz more positive, but uneven p orbitals, which aren't counted, often outweigh it.", "At Fe, S1 and S2, a coarser mesh of k-points may change the gradient by up to a quarter, or by 0.04 × 10²¹ V/m² where it is small.", "The remaining notes are on the crystal's structure and ground state.", "The crystal lies 63 meV per atom above another structure of this formula, one built by analogy in space group Fd-3m."]}, "run_times": {"this_property": ["r²SCAN single point with electric field gradients, 2 runs (14 atoms, spin-polarised): 26 s (7×7×7 k-mesh) and 2.5 min (9×9×9 k-mesh) on 16 vCPUs.", "r²SCAN single point (14 atoms, 7×7×7 k-mesh, spin-polarised): 65 s on 16 vCPUs (Intel Xeon).", "Together these used 65 vCPU-minutes."]}}